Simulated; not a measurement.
{"material": "Fm-3m YP(100) on P6₃/mmc NiSb(10-11)", "family": "joints between two conductors", "design": {"substrate": "NiSb", "film": "YP", "fit": 1}, "method": "One abrupt interface between two stoichiometric slabs in vacuum, at 0 K, with the film strained to the substrate. Indices are on the axes of each space group's standard setting. Each crystal was relaxed beforehand in r²SCAN+rVV10 in VASP. The learned potential PET-MAD ranked its faces and endings, and with D3 chose the arrangement, and but for magnetic metals and some other magnets set the film's thinning and inner displacements and each slab's far face, which DFT holds as they are. r²SCAN+rVV10 in our DFT code (PAW, 480 eV, dipole correction) relaxed up to 6 Å on each side of the interface, and the same atoms of each slab alone, for up to three pairs of endings. The values are those of the pair with the highest work of separation less the cost of its two cuts, which is the potential's less what the bare slabs gain in DFT.", "check_against_measurements": {"summary": "The works were compared with published values for 30 pairs. The 6 pairs of solid elements, whose values rest on estimated surface energies, were 0.27 J/m² off (root mean square), but the 24 of a metal on a carbide, nitride or boride, mostly measured as liquid drops and then raised by 28% (the median by which the solid metals' calculated surface energies exceed their liquids' measured surface tensions), were 1.3 J/m² too high on average, and their differences hardly beat predicting none (1.15 against 1.26 J/m²). The work functions of 41 faces, nearly all of elements, were 0.31 eV off, and 0.11 eV too low on average. Works between other compounds, and the distance, are unchecked. About a fifth of the library was added after this comparison: most of its magnets, ordered alloys and semimetals, every crystal of over 24 atoms, and those with Pr, Nd or a noble gas.", "properties": {"work of separation": {"bar": "missed, with an error in a change of 1.18 J/m², against a bar of 0.45 and 1.44 for predicting no change", "least_change_taken_as_resolved": "1.45 J/m²"}, "contact potential": {"bar": "missed, with an error in a change of 0.41 eV, against a bar of 0.30 and 0.82 for predicting no change", "least_change_taken_as_resolved": "0.45 eV"}}}, "warnings": ["Nothing tests how far the two crystals would react in time, or whether this interface could be grown. Other faces, endings or oxygen contents can give very different values."], "caution": "Some of these results are doubtful; see the notes after them.", "substrate": {"formula": "NiSb", "space_group": "P6_3/mmc", "lattice_lengths_A": [3.915, 3.915, 5.102], "face": "(10-11)", "cells_in_the_ending": 1, "outer_planes_before_relaxing": "Ni, NiSb at 1.3 Å, Sb at 1.6 Å, Ni at 2.8 Å", "on_the_relaxed_bare_face": "each element's outermost atom lies at a depth of 0.0 Å for Ni and 0.7 Å for Sb", "bare_work_function_eV": 4.43}, "film": {"formula": "YP", "space_group": "Fm-3m", "lattice_lengths_A": [5.67, 5.67, 5.67], "face": "(100)", "cells_in_the_ending": 1, "outer_planes_before_relaxing": "YP, YP at 2.8 Å", "on_the_relaxed_bare_face": "each element's outermost atom lies at a depth of 0.0 Å for P and 0.1 Å for Y", "note": "The lattice lengths are the unstrained crystal's, and the bare levels the strained film's.", "bare_work_function_eV": 4.0}, "fit": "3 cells of YP(100) on 2 of NiSb(10-11), with [011] along [1-210], in 48.0 Å² and 70 atoms; the film is strained by +1.9% and −2.4% in the plane and +0.2% along its normal", "values": {"work_of_separation_J_per_m2": 1.8, "shortest_distance_across_A": 2.3, "contact_potential_eV": -0.43}, "standard_errors": {}, "definitions": {"work_of_separation_J_per_m2": "The energy to part the interface into two relaxed slabs, with the film still strained.", "shortest_distance_across_A": "The shortest distance between an atom of the substrate and one of the film.", "contact_potential_eV": "The film's work function less the substrate's, on the bare faces that join."}, "search": ["the learned potential PET-MAD, with D3's dispersion, relaxed 32 placings of 2 pairs of endings, and has a work of separation of 1.87 J/m² for this one", "NiSb ends, before relaxing and in one cell of its face, in Ni, NiSb at 1.3 Å, Sb at 1.6 Å, Ni at 2.8 Å", "YP ends, before relaxing and in one cell of its face, in YP, YP at 2.8 Å"], "other_endings": ["in the same DFT with NiSb ending in NiSb, Sb at 0.5 Å, Ni at 1.6 Å, NiSb at 2.9 Å, which ranks 0.84 J/m² behind: contact potential −0.71 eV and work of separation 0.96 J/m², with a bare work function of 4.70 eV for NiSb and P–Ni nearest across (its joined cell's furthest atom, of Ni, moved 0.34 Å)"], "bonding": "shortest distance across 2.30 Å (P–Ni, the film's atom first); contacts within 1.17 times their covalent radii and 0.7 Å of both atoms' shortest: P–Ni 8.3 per nm² at 2.30–2.42 Å, Y–Ni 10.4 per nm² at 2.76–3.07 Å, P–Sb 2.1 per nm² at 2.86 Å, Y–Sb 4.2 per nm² at 3.05–3.43 Å", "structure": {"cell_A": [[3.915, 0.0, 0.0], [0.0, 12.251, 0.0], [0.0, 0.0, 40.32]], "symbols": "Sb Ni Sb Ni Sb Ni Sb Ni Sb Ni Sb Ni Sb Ni Sb Ni Sb Ni Sb Ni Sb Ni Sb Ni Sb Ni Sb Ni Sb Ni Sb Ni Sb Ni Sb Ni Sb Ni Sb Ni Y P Y P Y P Y P Y P Y P Y P Y P Y P Y P Y P Y P Y P Y P Y P", "substrate_atoms": 40, "positions_from_the_learned_potential_A": [[1.95, 5.32, 7.2], [1.96, 0.81, 7.67], [3.91, 2.4, 7.66], [3.91, 4.74, 8.88], [1.96, 0.95, 10.11], [3.91, 2.62, 10.29], [1.95, 4.32, 10.49], [3.91, 0.5, 11.73], [0.0, 2.81, 12.88], [1.96, 4.5, 13.11], [1.96, 0.06, 13.35], [1.96, 2.37, 14.52], [1.96, 4.68, 15.68], [1.96, 0.27, 15.99], [0.0, 1.92, 16.21], [0.0, 4.21, 17.29], [1.96, 0.45, 18.56], [0.01, 2.18, 19.11], [1.96, 3.86, 18.86], [0.01, 12.1, 20.07], [3.91, 11.44, 7.2], [3.91, 6.94, 7.67], [1.96, 8.53, 7.66], [1.95, 10.87, 8.88], [3.91, 7.07, 10.11], [1.96, 8.74, 10.29], [3.91, 10.45, 10.49], [1.96, 6.62, 11.73], [1.96, 8.93, 12.88], [3.91, 10.62, 13.11], [3.91, 6.18, 13.35], [3.91, 8.5, 14.52], [0.0, 10.83, 15.68], [0.0, 6.37, 15.9], [1.96, 8.05, 16.13], [1.96, 10.35, 17.29], [0.01, 6.56, 18.51], [1.96, 8.26, 18.69], [0.0, 9.86, 18.94], [1.97, 6.13, 20.1], [1.97, 0.11, 33.0], [0.01, 10.32, 33.12], [0.01, 10.32, 30.27], [1.97, 0.11, 30.24], [1.97, 0.11, 27.42], [0.01, 10.32, 27.42], [0.01, 10.31, 24.62], [1.97, 0.12, 24.68], [1.96, 0.14, 21.99], [0.01, 10.44, 21.71], [1.97, 8.28, 33.0], [0.01, 6.24, 33.12], [0.01, 6.23, 30.27], [1.97, 8.28, 30.24], [1.97, 8.27, 27.42], [0.01, 6.23, 27.42], [0.01, 6.24, 24.53], [1.97, 8.28, 24.53], [1.97, 8.37, 21.71], [0.01, 6.19, 21.55], [1.97, 4.19, 33.0], [0.01, 2.15, 33.12], [0.01, 2.15, 30.27], [1.97, 4.19, 30.24], [1.97, 4.19, 27.42], [0.01, 2.15, 27.42], [0.01, 2.14, 24.61], [1.96, 4.19, 24.62], [1.97, 4.03, 21.89], [0.0, 2.04, 21.51]], "relaxed_positions_A": [[1.95, 5.32, 7.2], [1.96, 0.81, 7.67], [3.91, 2.4, 7.66], [3.91, 4.74, 8.88], [1.96, 0.95, 10.11], [3.91, 2.62, 10.29], [1.95, 4.32, 10.49], [3.91, 0.5, 11.73], [0.0, 2.81, 12.88], [1.96, 4.5, 13.11], [1.96, 0.06, 13.35], [1.96, 2.37, 14.52], [1.96, 4.67, 15.72], [1.96, 0.27, 16.01], [0.0, 1.94, 16.16], [0.0, 4.18, 17.35], [1.96, 0.48, 18.59], [0.0, 2.19, 19.32], [1.96, 3.82, 18.92], [0.0, 12.02, 20.03], [3.91, 11.44, 7.2], [3.91, 6.94, 7.67], [1.96, 8.53, 7.66], [1.95, 10.87, 8.88], [3.91, 7.07, 10.11], [1.96, 8.74, 10.29], [3.91, 10.45, 10.49], [1.96, 6.62, 11.73], [1.96, 8.93, 12.88], [3.91, 10.62, 13.11], [3.91, 6.18, 13.35], [3.91, 8.5, 14.52], [0.0, 10.81, 15.72], [0.0, 6.34, 15.92], [1.96, 8.04, 16.12], [1.96, 10.35, 17.33], [0.0, 6.54, 18.53], [1.96, 8.22, 18.67], [0.0, 9.78, 18.95], [1.96, 6.14, 20.13], [1.96, 0.13, 33.05], [0.01, 10.34, 33.17], [0.0, 10.34, 30.32], [1.96, 0.13, 30.29], [1.96, 0.13, 27.47], [0.01, 10.34, 27.47], [0.01, 10.34, 24.67], [1.96, 0.13, 24.7], [1.96, 0.18, 22.0], [0.0, 10.47, 21.72], [1.96, 8.3, 33.05], [0.01, 6.26, 33.17], [0.0, 6.26, 30.32], [1.96, 8.3, 30.29], [1.96, 8.3, 27.47], [0.01, 6.26, 27.47], [0.01, 6.26, 24.62], [1.96, 8.3, 24.55], [1.96, 8.4, 21.74], [0.0, 6.21, 21.55], [1.96, 4.22, 33.05], [0.01, 2.17, 33.17], [0.0, 2.17, 30.32], [1.96, 4.22, 30.29], [1.96, 4.21, 27.47], [0.01, 2.17, 27.47], [0.01, 2.16, 24.68], [1.96, 4.22, 24.66], [1.96, 4.07, 21.96], [0.0, 2.11, 21.65]], "largest_force_eV_per_A": 0.036}, "notes_on_the_results": {"warnings": ["YP has few states at its Fermi level, which its faces, strain or doping can therefore move, and it's calculated without spin–orbit coupling."]}, "run_times": ["structure search with the learned potential PET-MAD and D3 (70 atoms): 125 s on 16 vCPUs (Intel Xeon).", "r²SCAN+rVV10 relaxation of a slab in our DFT code, 5 runs (30 to 70 atoms): 15 to 294 s each on 16 vCPUs (AMD EPYC, Intel Xeon).", "r²SCAN+rVV10 single point of a slab in our DFT code, 2 runs (70 atoms): 342 to 390 s each on 60 vCPUs (Intel Xeon).", "r²SCAN+rVV10 single point of a slab in our DFT code, 3 runs (30 to 40 atoms): 32 to 206 s each on 16 vCPUs (AMD EPYC, Intel Xeon)."]}